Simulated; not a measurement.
{"formula": "Pd6In2Te", "space_group": "P-62m", "property": "band gap", "method": {"name": "HSE06, without phonons or spin–orbit coupling, but for the values that name the coupling", "program": "dft", "known_error": "In our tests HSE06 closed several narrow gaps, of up to 0.3 eV, and an optical one of 0.75 eV. A zero can also be false where the real crystal has a lower symmetry."}, "notes": ["The calculation keeps the crystal's symmetry, so it could miss a gap that needs orbitals or charges to order, or atoms to pair."], "values": {"band_gap_eV": 0.0, "band_gap_with_spin_orbit_eV": 0.0}, "structure": {"cell": {"a": 7.337, "c": 3.346}, "sites": [["Pd", "3f", 0.2835, 0, 0], ["Pd", "3g", 0.6172, 0, 0.5], ["In", "2c", "1/3", "2/3", 0], ["Te", "1b", 0, 0, 0.5]], "relaxed_in": "r²SCAN", "starting_structure": "a calculated one from the Alexandria database"}, "ground_state": {"method": "r²SCAN", "program": "dft", "energy_above_hull_meV_per_atom": 65, "band_gap_eV": 0.0, "band_gap_with_spin_orbit_eV": 0.0, "magnetic_order": "none"}, "notes_on_the_results": {"notes": ["When HSE06 is made self-consistent with spin–orbit coupling, there is still no gap."]}, "run_times": {"this_property": ["HSE06 single point with band energies (9 atoms, 128 k-points, bands at 5 k-points): 61 s on 16 vCPUs (AMD EPYC).", "HSE06 single point (9 atoms, 128 k-points): 21 s on 16 vCPUs (AMD EPYC).", "r²SCAN+SOC single point with band energies (9 atoms, 250 k-points, with a search for the band edges over many further k-points): 57 s on 16 vCPUs (Intel Xeon).", "HSE06+SOC single point with band energies (9 atoms, 128 k-points, bands at 3 k-points): 8.1 min on 32 vCPUs (Intel Xeon).", "Together these used 5.0 vCPU-hours."]}}